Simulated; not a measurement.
{"formula": "TlMnZrF7", "space_group": "Cmcm", "property": "refractive index and optical absorption", "method": {"name": "r²SCAN+U by independent particles, moved to HSE06's gap, without excitons, local fields, phonons or spin–orbit coupling", "program": "dft", "known_error": "We have no test on magnets, and in our tests on 54 other crystals with direct gaps over 1.2 eV, it missed the refractive index measured below the gap by 3% on average."}, "notes": ["In a magnet one shift for all transitions is crude, and those within an ion's own shell, which colour many such crystals, are missing. If p, d or f levels of Tl form a band edge, spin–orbit coupling mixes them, which can brighten a weak or forbidden transition, though not one that parity forbids, and can shrink the spread between polarisations.", "Spin–orbit coupling, which is left out, narrows the band gap by an estimated 0.28 eV, and may move the onsets by as much.", "The onsets share the error of HSE06's gap. In our tests on 44 magnetic insulators of 3d metals, HSE06 missed the measured gap, mostly an edge of absorption, by 0.7 eV on average, and was usually too wide.", "The remaining notes are on the crystal's structure and ground state.", "A measured crystal that otherwise matches it is reported with a distortion to a lower symmetry, which the calculated one lacks.", "In our tests on five chlorides and bromides, the gap in r²SCAN with a U was up to 1.5 eV too narrow. We have tested no fluoride, whose gap may be several eV too narrow.", "With spin–orbit coupling a gap in r²SCAN+U is usually too narrow, so it needn't be nearer the real one than the gap without.", "r²SCAN+U can choose the wrong magnetic order, or give one to a crystal that really has none."], "caution": "The crystal's structure or ground state is in some doubt; see the notes after the results.", "structure": {"cell": {"a": 6.679, "b": 10.962, "c": 8.299}, "sites": [["Tl", "4a", 0, 0, 0], ["Mn", "4c", 0, 0.3084, 0.25], ["Zr", "4c", 0, 0.6908, 0.25], ["F", "4c", 0, 0.5046, 0.25], ["F", "8f", 0, 0.2999, 0.506], ["F", "8g", 0.1828, 0.848, 0.25], ["F", "8g", 0.198, 0.1416, 0.25]], "relaxed_in": "r²SCAN+U (U = 1.7 eV on Mn)", "starting_structure": "a measured one from the Crystallography Open Database"}, "values": {"refractive_index_at_long_wavelengths": 1.62, "electronic_permittivity": 2.63, "refractive_index_at_589_nm": 1.64, "refractive_index_at_589_nm_by_polarisation": {"along a": 1.64, "along b": 1.64, "along c": 1.63}, "birefringence_at_long_wavelengths": 0.008, "birefringence_at_589_nm": 0.009, "abbe_number": 51, "onset_of_direct_absorption_at_1_per_μm_eV": 5.91, "onset_above_band_gap_eV": 0.18, "onset_of_direct_absorption_at_10_per_μm_eV": 6.99, "direct_absorption_at_589_nm_per_μm": 0, "efficiency_of_an_ideal_solar_cell_0.5_μm_thick_by_direct_absorption_percent": 0.0}, "ground_state": {"method": "r²SCAN+U", "program": "dft", "energy_above_hull_meV_per_atom": 0, "magnetic_order": "antiferromagnetic", "kind_of_order_is_decided_in_this_method": false}, "notes_on_the_results": {"notes": ["Every transition is moved up by 1.09 eV, which makes the least direct gap 5.75 eV, as in HSE06. That is also its band gap, to within 0.02 eV.", "The transition across r²SCAN+U's least direct gap is forbidden or nearly so: its Kane energy 2|p|²/m is under 0.01 eV. The first transition at that point whose mean Kane energy is 1 eV or more lies 1.39 eV higher.", "Some polarisation reaches 1 per μm at 5.88 eV, and at 6.19 eV all of them do, a spread of 0.31 eV. By axis, it is first reached at 5.91 eV along a, 6.05 eV along b and 5.88 eV along c. In between, the strongest absorption falls back to 1.1 per μm, at 6.16 eV.", "Up to 13 eV, the mean ε₂, smoothed, has peaks of 3.1 at 8.2 eV and 3.6 at 9.5 eV.", "The remaining notes are on the crystal's structure and ground state.", "The crystal's relaxation began in space group P2_1/m with 20 atoms in the primitive cell, and ended within 0.03 Å of the higher symmetry of space group Cmcm.", "The magnetic order is undecided, since the lowest states are too close to rank with confidence.", "The gap depends on the order: in r²SCAN+U and on the same k-points, another state, with a net moment of 5.0 μB per formula unit, has a gap that is 0.20 eV narrower.", "The ground state's band edges weren't searched for again with spin–orbit coupling, so its gap with that may be too wide."]}, "run_times": {"this_property": ["HSE06 single point with band energies (40 atoms, 12 k-points, bands at 5 k-points, spin-polarised): 1.7 min on 32 vCPUs (AMD EPYC).", "r²SCAN+U single point with independent-particle optics, 2 runs (40 atoms, 72 k-points, spin-polarised): 1.7 min (1 k-point for the optics, 118 empty bands) and 95 min (166 empty bands) on 16 vCPUs (AMD EPYC).", "Together these used 27 vCPU-hours."]}}